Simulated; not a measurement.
{"formula": "LiFeSi2O6", "space_group": "C2/c", "property": "band gap and magnetic moments under pressure", "method": {"name": "r²SCAN+U (U = 2.5 eV on Fe), from cells of slightly less and more volume with the shape and atoms relaxed, at 0 K", "program": "dft", "known_error": "In our tests of r²SCAN on nine mostly stiff crystals without moments, the gap's dE/d ln V was on average 1.0 eV from the measured one and its dE/dP 7 meV per GPa, though a soft crystal's error per GPa can be many times that, and those tests say nothing of a magnet's slopes."}, "notes": ["The remaining notes are on the crystal's structure and ground state.", "In our tests on oxides, the gap in r²SCAN with a U missed measured ones by 0.5 eV on average, and was about as often too wide as too narrow.", "r²SCAN+U can choose the wrong magnetic order, or give one to a crystal that really has none."], "caution": "Some of these results are doubtful; see the notes after them.", "structure": {"cell": {"a": 9.673, "b": 8.712, "c": 5.302, "beta": 110.26}, "sites": [["Li", "4e", 0, 0.2488, 0.25], ["Fe", "4e", 0, 0.6025, 0.25], ["Si", "8f", 0.2025, 0.0894, 0.7336], ["O", "8f", 0.1169, 0.4145, 0.1498], ["O", "8f", 0.1316, 0.2575, 0.666], ["O", "8f", 0.1441, -0.0044, 0.4506]], "relaxed_in": "r²SCAN+U (U = 2.5 eV on Fe)", "starting_structure": "a measured one from the Crystallography Open Database"}, "values": {"gap_slope_with_pressure_meV_per_GPa": -3.7, "gap_slope_with_log_volume_eV": 0.43, "least_direct_gap_slope_with_log_volume_eV": -0.35, "log_moment_slope_with_log_volume": 0.03, "hydrostatic_bulk_modulus_GPa": 116}, "ground_state": {"method": "r²SCAN+U", "program": "dft", "energy_above_hull_meV_per_atom": 0, "band_gap_eV": 2.91, "magnetic_order": "antiferromagnetic"}, "notes_on_the_results": {"notes": ["With 2% less and more volume (steps of 0.02 in ln V), and the shape and atoms relaxed, in the same magnetic order, the pressure changes by +2.41 and −2.24 GPa, which is a bulk modulus of 116 GPa. Each 1% of volume changes a by 0.43%, b by 0.39% and c by 0.27%, and the angles too.", "The r²SCAN+U gap changes by −11 meV when squeezed and by +6 meV when stretched, so dE/d ln V is 0.43 eV and dE/dP is −3.7 meV per GPa. The two sides differ, so that slope is rough.", "The least direct gap changes by +8 meV when squeezed and by −6 meV when stretched, so its dE/d ln V is −0.35 eV and its dE/dP is 3.0 meV per GPa.", "The integral of the spin density's size, which is 0.50 μB per atom, changes by −0.05% when squeezed and by +0.05% when stretched, so d ln m/d ln V is 0.03.", "A slope of under 1 eV in the volume is within the method's error, so even its sign is unsure."]}, "run_times": {"this_property": ["r²SCAN+U relaxation in a fixed cell, 9 runs (40 atoms, 96 k-points, spin-polarised): from 57 s (3 steps) to 2.0 min (8 steps) on 16 vCPUs (AMD EPYC), summing to 14 min.", "r²SCAN+U single point with band energies, 3 runs (40 atoms, 96 k-points, bands at 59 k-points, spin-polarised): 42 to 62 s each on 16 vCPUs (AMD EPYC), summing to 2.5 min.", "Together these used 4.4 vCPU-hours."]}}